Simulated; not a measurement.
{"formula": "Hf5CrSb2", "space_group": "I4/mcm", "property": "Bader charges", "method": {"name": "r²SCAN, with Bader's analysis of the density", "program": "our DFT code", "known_error": "In our tests on over 100 crystals, our DFT code's and VASP's mean charges of an element differed by 0.01 e in the median, and by about 0.3 e at most, in perchlorates, where our DFT code's match a calculation with all the electrons."}, "notes": ["Sites are numbered by element in the order of the structure's list, and are given only where an element's atoms differ by 0.05 e or more.", "A Bader charge is not an oxidation state: in a salt it's usually smaller, and in an alloy it also counts how the atoms share the space.", "Our own script averages the atoms' charges, and gives any maximum of the density on a bond between two like atoms of a non-metal or metalloid to those atoms.", "Electrons between the atoms, as in an electride, count as an atom's unless the density has a maximum there.", "The values leave out spin–orbit coupling.", "The remaining notes are on the crystal's structure and ground state.", "r²SCAN puts the magnetic metals Cr, Fe and Co too low in energy beside many of their compounds, so one that has been made can seem unstable, most of all where that element is among its competing phases.", "r²SCAN can give a metal moments that are too large, or that the real one lacks, and can choose the wrong order."], "caution": "The crystal's structure or ground state is in some doubt; see the notes after the results.", "structure": {"cell": {"a": 10.969, "c": 5.541}, "sites": [["Hf", "4b", 0, 0.5, 0.25], ["Hf", "16k", 0.0742, 0.2075, 0], ["Cr", "4a", 0, 0, 0.25], ["Sb", "8h", 0.1628, 0.6628, 0]], "relaxed_in": "r²SCAN", "starting_structure": "a calculated one, made by putting other elements into a structure from the Materials Project or the Crystallography Open Database and relaxing it with the learned potential PET-OMat"}, "values": {"mean_charges_e": {"Hf": 0.96, "Cr": -1.41, "Sb": -1.69}, "charges_of_unlike_sites_e": {"Hf1": 0.76, "Hf2": 1.01}, "mean_basin_volumes_Å3": {"Hf": 17.6, "Cr": 19.9, "Sb": 29.5}}, "ground_state": {"method": "r²SCAN", "program": "our DFT code", "energy_above_hull_meV_per_atom": 16, "magnetic_order": "antiferromagnetic"}, "notes_on_the_results": {"notes": ["The remaining notes are on the crystal's structure and ground state.", "Against the structure on which the magnetic orders were first compared, the lowest one's relaxation strains the crystal by up to 1.1% and shifts atoms by up to 0.06 Å."]}, "run_times": {"this_property": ["Our DFT code, r²SCAN single point with Bader charges (32 atoms, 160 k-points, spin-polarised): 7.5 min on 16 vCPUs (Intel Xeon)."]}}